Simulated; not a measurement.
{"property": "binding of a point defect to a dislocation", "host": "BP", "host_structure": "zinc-blende", "dislocation": "30° Shockley partial", "burgers_vector": "1/6⟨112⟩, 1.85 Å long", "line": "⟨110⟩", "glide_plane": "{111}", "core": "B core", "form": "glide set, with its core atoms paired along the line", "defect": "Cd in place of B", "series": ["Substitutes for B, and its vacancy, at the 30° Shockley partial (B core) in BP, by defect", "Cd in place of B at the dislocations of BP, by dislocation"], "definition": "The defect's energy in the perfect crystal less that at its best place found at the core, each over the same cell without it, so that a positive value means attraction. The defect is defined by the atoms added and removed, and may take any shape. The main value has the Fermi level at the middle of each method's own gap, and on each side the charge that HSE06 makes stable there, among those found. The cores' own bands keep their filling.", "cell": "A periodic cell of 576 atoms, 12.8 Å long along the line, has two straight dislocations of opposite sign, joined by a ribbon of intrinsic stacking fault. Each lies 15 Å from the nearest other, and the cell was strained to cancel its mean stress, except along the line. The two cores are chemically unlike, and can carry opposite charges, which shifts each one's electrostatic potential. One dislocation takes the defect.", "method": "Plane-wave PAW DFT in our DFT code, at 0 K, with no vibrations or spin–orbit coupling. Every run has a cutoff of 330 eV (the middle of its fade, and below the program's default for many elements) and Gaussian smearing of 0.01 eV. r²SCAN relaxed the structures, at its own lattice. The values in HSE06 and a dielectric-dependent r²SCAN hybrid (11.4% exact exchange, which is 1/ε∞ in r²SCAN) are single points on those. Each supercell's energy follows our DFT code's search for lower electronic states, magnetic ones included. The reference is a perfect supercell of 576 atoms with the same length along the line. Forces are under 0.02 eV/Å, at the k-point (¼, ¼, ¼). Charged cells have Kumagai and Oba's correction, with r²SCAN's static permittivity (a mean of 8.8), and the two cells are aligned by the potential at the atoms farthest from the cores. A charge counts only where our own test finds its carriers bound to the defect, and not spread through the cell or along a core. A carrier that only a hybrid's own relaxation would trap is missed.", "search": "At the core the learned potential PET-MAD made 62 relaxations, from unlike sites and from random leaps. At each charge of the main search another learned potential relaxed 42 starts. DFT relaxed 23 structures: the lowest of those and some sites picked for their strain or bonding, and at other charges its own lowest and some with a bond opened. The perfect crystal was searched likewise, with 8 in DFT.", "known_errors": "This kind of calculation missed its small check against measurements. In Si, r²SCAN binds neutral O 44% and neutral B 90% more strongly than measured, and neutral Au 53% more weakly, though measurements average over sites. A weaker check of sites, mostly against images of nitride alloys, passed with 9 of 10: in eight cases in GaN, AlN and diamond (four from one experiment) r²SCAN puts the solute on the observed side of the core, as its size alone would, and in GaN it picks the dislocation that gathers more Al, but not the one that gathers more Mg. Binding energies in other hosts, and the charge levels, are unchecked. In 15 repeats, a cell with 1.8 times the atoms changed r²SCAN's binding by 0.025 eV (3%) on average, and by up to 0.08 eV (20%) for a charged dopant in GaAs. In 5, a longer line changed it by 0.016 eV (1%) on average. In 29 random cases, two searches from different seeds, one twice as wide and neither with exchanges of atoms, gave main values within 0.05 eV in 25. For a vacancy and an interstitial in SiC they differed by 0.6 and 0.7 eV (19 and 66%). In 6 cases the energy at some charge differed by over 0.1 eV, so the other charges and the levels are less sure. On 67 bindings in 14 semiconductors, r²SCAN in VASP differed by 0.024 eV (2%) on average, and at most by 0.18 eV (43%), for Cu in InP. That leaves out five in which VASP ended in another spin state, and those in which it gave no value. In 58 tests of r²SCAN, PBEsol and RPBE on small cells, these settings gave forces within 0.5% of those at 600 eV with the default cores.", "charge": {"at_the_core": 0, "in_the_perfect_crystal": -1}, "binding_energy_eV": {"r²SCAN": 1.37, "HSE06": 1.29, "dielectric-dependent r²SCAN hybrid": 1.37}, "by_charge": {"+3": {"r²SCAN at the core": "1 B + 4 P at 2.38–2.57 Å, 0.0 μB, but not stable while the clean core is neutral, so the core itself may hold these carriers", "r²SCAN in the perfect crystal": "4 P at 2.31–2.33 Å, 0.0 μB, and metastable, as freeing carriers to a band gains 0.52 eV"}, "+2": {"r²SCAN at the core": "1 B + 4 P at 2.37–2.57 Å, 1.0 μB, but not stable while the clean core is neutral, so the core itself may hold these carriers", "r²SCAN in the perfect crystal": "leaves holes in a band"}, "+1": {"r²SCAN at the core": "1 B + 4 P at 2.36–2.57 Å, 0.0 μB", "r²SCAN in the perfect crystal": "4 P at 2.31–2.33 Å, 0.0 μB", "binding_eV": {"r²SCAN": 2.4, "HSE06": 2.68}}, "0": {"r²SCAN at the core": "1 B + 4 P at 2.32–2.63 Å, 1.0 μB", "r²SCAN in the perfect crystal": "4 P at 2.30–2.33 Å, 1.0 μB", "binding_eV": {"r²SCAN": 1.75, "HSE06": 1.78}}, "−1": {"r²SCAN at the core": "4 P at 2.32–2.35 Å, 0.0 μB", "r²SCAN in the perfect crystal": "4 P at 2.30 Å, 0.0 μB", "binding_eV": {"r²SCAN": 1.12, "HSE06": 1.11}}}, "charge_levels": {"about": "Transitions between the charges that count, in eV above the perfect crystal's valence edge, so with no shallow, hydrogen-like ones. HSE06 has only the charges that r²SCAN makes stable, or nearly so, in or near its gap, at the core or in the crystal. The core's are given only within the window in which the clean core stays neutral, as judged by the clean array's bands and by opening a bond to trap two carriers.", "r²SCAN": {"crystal's_gap": 1.42, "in_the_perfect_crystal": {"0/−1": 0.34}, "window": [0.15, 1.15], "at_the_core": {"+1/0": 0.63, "0/−1": 0.96}, "binding_eV_with_the_Fermi_level_at_the_window's_ends": [2.23, 1.12]}, "HSE06": {"crystal's_gap": 1.96, "in_the_perfect_crystal": {"+1/0": 0.03, "0/−1": 0.5}, "window": [0.16, 1.69], "at_the_core": {"+1/0": 0.93, "0/−1": 1.16}, "binding_eV_with_the_Fermi_level_at_the_window's_ends": [2.55, 1.11]}}, "by_place": {"about": "r²SCAN's binding at each unlike place that it relaxed, with the charge −1 there and in the perfect crystal. It leaves out 2 where the defect didn't hold that charge or the other dislocation changed, which may be lower.", "columns": ["x from the core's middle (Å)", "y", "the clean site's volume (% over the crystal's)", "nearest atoms", "binding (eV)"], "rows": [[1.4, -2.2, 6.6, "4 P at 2.32–2.35 Å", 1.12], [1.4, -2.2, 5.3, "4 P at 2.33–2.34 Å", 1.01], [0.2, 0.5, -3.9, "2 B + 4 P at 2.30–2.86 Å"], [0.2, 0.5, -3.3, "2 B + 4 P at 2.31–2.79 Å"], [-8.2, 8.3, 0.0, "4 P at 2.30 Å", -0.01, "between the dislocations"], [-0.8, 3.2, -6.2, "4 P at 2.28–2.34 Å", -1.09]]}, "structures_in_r²SCAN": {"about": "Of the main states. Atoms are given in Å from the guest, with z along the line, and at the core y normal to {111}. The crystal's nearest neighbours are 1.96 Å apart. A Löwdin charge depends on its basis, and suits only a comparison of the two places.", "clean_core": {"period_ang": 6.42, "in_6.42_ang_of_line": {"rings_of_3_4_5_or_7_atoms": {"5": 3}, "atoms_without_their_four_usual_neighbours": {"B bonded to 1 B and 3 P": 2}}, "shortest_and_longest_bonds_ang": {"B–P": [1.9, 2.07], "B–B": [1.89, 1.89]}, "least_and_greatest_bond_angle_deg": [88, 128]}, "at_the_core": {"ang_from_the_core's_middle": 2.4, "side": "the extra half-plane's (compressed)", "clean_site's_Voronoi_volume_percent_over_the_crystal's": 3.5, "clean_site's_neighbours": {"P": 4}, "nearest_atoms": "1 B + 4 P at 2.32–2.63 Å", "ang_off_its_site": 0.39, "host_atoms_that_moved_over_0.3_bonds": 2, "Lowdin_charge_e": 1.38, "moment_added_to_the_cell_muB": 1.0, "guest's_Hirshfeld_moment_muB": 0.1, "atoms": ["Cd 0.00 0.00 0.00", "B -2.13 0.22 -0.89", "P -0.86 -0.69 2.10", "P 0.53 2.30 0.41", "P 2.31 -0.70 0.05", "P -1.17 -0.62 -2.28", "B -0.38 2.78 -1.21", "B -0.84 -2.59 1.51", "P 0.10 -3.15 -0.19", "B 0.44 0.06 -3.15", "P -2.19 2.11 -1.02", "B -0.92 -2.58 -1.93", "B 2.06 -2.64 -0.08", "B 0.44 0.03 3.38", "B -0.41 2.79 2.05", "B 3.19 0.02 -1.50"]}, "in_the_perfect_crystal": {"nearest_atoms": "4 P at 2.30 Å", "ang_off_its_site": 0.01, "host_atoms_that_moved_over_0.3_bonds": 0, "Lowdin_charge_e": 1.38, "moment_added_to_the_cell_muB": 0.0, "charge_correction_eV": 0.1, "atoms": ["Cd 0.00 0.00 0.00", "P 1.10 -0.78 -1.87", "P 1.10 -0.78 1.87", "P 0.01 2.30 0.00", "P -2.17 -0.78 0.00", "B 0.02 -0.02 -3.27", "B 0.02 -0.02 3.27", "B -2.85 -0.01 -1.64", "B -0.94 2.69 -1.64", "B -2.85 -0.01 1.64", "B -0.94 2.69 1.64", "B 1.90 2.69 0.00", "B -1.90 -2.69 0.00", "B 2.86 -0.01 -1.65", "B 2.86 -0.01 1.65", "B 0.97 -2.69 -1.65", "B 0.97 -2.69 1.65"]}}, "run_times": ["r²SCAN relaxation of the host alone in the dipole's cell, with a search for lower electronic states, in our DFT code (576 atoms): 23 s on one H100.", "a search of a defect's sites and shapes, with the learned potential PET-MAD, 2 runs (576 atoms): 304 to 428 s each on 16 vCPUs (AMD EPYC 9755).", "r²SCAN relaxation of the defect in the dipole's cell, with a search for lower electronic states, in our DFT code, 23 runs (576 atoms): 19 to 73 s each on one H100.", "relaxations with a learned potential, and not DFT, 10 runs (576 atoms): 3 to 12 s each on one shared H100.", "r²SCAN relaxation of the host after the guest has left, in the dipole's cell, with a search for lower electronic states, in our DFT code, 5 runs (576 atoms): 19 to 20 s each on one H100.", "HSE06 single point of the defect in the dipole's cell, with a search for lower electronic states, in our DFT code, 5 runs (576 atoms): 33 to 74 s each on one H100.", "HSE06 single point of the host alone in the dipole's cell, with a search for lower electronic states, in our DFT code (576 atoms): 33 s on one H100.", "r²SCAN relaxation of carriers that the clean core traps, in the dipole's cell, with a search for lower electronic states, in our DFT code, 2 runs (576 atoms): 23 to 29 s each on one H100.", "dielectric-dependent r²SCAN hybrid single point of the defect in the dipole's cell, with a search for lower electronic states, in our DFT code (576 atoms): 42 s on one H100.", "dielectric-dependent r²SCAN hybrid single point of the host alone in the dipole's cell, with a search for lower electronic states, in our DFT code (576 atoms): 44 s on one H100.", "r²SCAN relaxation of the host alone in the perfect supercell, with a search for lower electronic states, in our DFT code (576 atoms): 20 s on one H100.", "r²SCAN relaxation of the defect in the perfect supercell, with a search for lower electronic states, in our DFT code, 8 runs (576 atoms): 19 to 85 s each on one H100.", "HSE06 single point of the defect in the perfect supercell, with a search for lower electronic states, in our DFT code, 4 runs (576 atoms): 32 to 131 s each on one H100.", "HSE06 single point of the host alone in the perfect supercell, with a search for lower electronic states, in our DFT code (576 atoms): 32 s on one H100.", "dielectric-dependent r²SCAN hybrid single point of the defect in the perfect supercell, with a search for lower electronic states, in our DFT code (576 atoms): 41 s on one H100.", "dielectric-dependent r²SCAN hybrid single point of the host alone in the perfect supercell, with a search for lower electronic states, in our DFT code (576 atoms): 41 s on one H100."]}